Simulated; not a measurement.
{"formula": "IrCuZn2", "space_group": "I4/mmm", "property": "relaxed structure and formation energy", "method": {"name": "r²SCAN", "program": "our DFT code", "known_error": "On alloys and other crystals with few anions or none in our tests, it missed measured formation enthalpies by 0.05 eV per atom and volumes by 1.5% on average. Its competing phases and elements may have used any of our builds. Put on one zero, their energies agreed within 0.13 meV per atom in nine of ten, but about one magnetic run in fifty ended in another state."}, "notes": ["A learned potential took the relaxation's first steps, and DFT finished it. No distortion of lower symmetry was looked for, except any that an order of spins or orbitals brings, so the crystal may be unstable against one.", "The values with spin–orbit coupling rest on a further run, with no atom moved. All the others leave it out. In our tests on six compounds, our DFT code and VASP differed by 0.01 eV per atom on average in the coupling's effect on the formation energy.", "The hull is built from a list of measured and predicted phases of these elements, in the same method. Most of those were relaxed by a learned potential and then loosely by DFT, which in a few left the potential's cell as it was.", "In our tests the cohesive energies of 22 transition metals missed by 0.4 eV per atom on average, and a compound carries its elements' errors in proportion.", "The states at the Fermi level are averaged over about 0.1 eV.", "The formation energy is relative to fcc Ir, fcc Cu and hcp Zn."], "structure": {"cell": {"a": 3.884, "c": 6.941}, "sites": [["Ir", "2a", 0, 0, 0], ["Cu", "2b", 0, 0, 0.5], ["Zn", "4d", 0, 0.5, 0.25]], "relaxed_in": "r²SCAN", "before_relaxation": {"source": "a calculated one from the Alexandria database", "space_group": "I4/mmm", "cell": {"a": 3.903, "c": 7.149}, "sites": [["Ir", "2a", 0, 0, 0], ["Cu", "2b", 0, 0, 0.5], ["Zn", "4d", 0, 0.5, 0.25]]}}, "values": {"formation_energy_eV_per_atom": -0.209, "energy_above_hull_meV_per_atom": 22, "cohesive_energy_eV_per_atom": 3.7, "band_gap_eV": 0.0, "states_at_fermi_level_per_eV_per_atom": 0.26, "unenhanced_sommerfeld_coefficient_mJ_per_K2_per_mol_of_atoms": 0.61, "density_g_per_cm3": 12.26, "volume_Å3_per_atom": 13.09, "magnetic_order": "none", "formation_energy_with_spin_orbit_eV_per_atom": -0.197, "band_gap_with_spin_orbit_eV": 0.0, "states_at_fermi_level_with_spin_orbit_per_eV_per_atom": 0.27, "dimensions_of_bonding": 3, "is_polar": false, "nearest_neighbours_Å": {"Cu–Zn": 2.6, "Ir–Zn": 2.6}, "neighbours": {"Ir": "8 Zn at 2.60 Å and 4 Cu at 2.75 Å [cuboctahedron]", "Cu": "8 Zn at 2.60 Å and 4 Ir at 2.75 Å [cuboctahedron]", "Zn": "4 Ir at 2.60 Å, 4 Cu at 2.60 Å and 4 Zn at 2.75 Å [cuboctahedron]"}, "shortest_distances_of_other_pairs_Å": {"Ir–Ir": 3.88, "Cu–Cu": 3.88}, "lowest_mixture_of_other_formulas": [{"formula": "Ir4Zn9", "space_group": "I4/mmm", "share_of_atoms": 0.65, "formation_energy_eV_per_atom": -0.305, "structure_is_from": "our own calculations"}, {"formula": "Cu", "share_of_atoms": 0.25}, {"formula": "IrZn", "space_group": "C2/m", "share_of_atoms": 0.1, "formation_energy_eV_per_atom": -0.24, "structure_is_from": "OQMD"}], "energy_above_that_mixture_meV_per_atom": 13}, "notes_on_the_results": {"notes": ["The crystal lies 22 meV per atom above another structure of this formula, one from Alexandria in space group P4/mmm. That structure has a formation energy of −0.231 eV per atom and 13.0 Å³ per atom, and is listed with 4 atoms in its primitive cell. On its own mesh of k-points, that structure's gap is zero in r²SCAN.", "No lower state came from starting with parallel spins."]}, "run_times": {"relaxation_and_ground_state": ["The learned potential PET-MAD, first guess at the structure, which DFT may not use (4 atoms): 14 s on 4 vCPUs (AMD EPYC).", "Our DFT code, r²SCAN single point, 4 runs (4 atoms): from 6 s (200 k-points, spin-polarised) to 8 s (600 k-points, spin-polarised, light settings) on 4 vCPUs (Intel Xeon), summing to 27 s.", "Our DFT code, r²SCAN relaxation (4 atoms, 800 k-points, 6 steps): 10 s on 4 vCPUs (Intel Xeon).", "Our DFT code, r²SCAN relaxation (4 atoms, 4,000 k-points, 5 steps): 7 s on 16 vCPUs (AMD EPYC).", "Our DFT code, r²SCAN single point with band energies (4 atoms, 800 k-points, bands at 336 k-points): 13 s on 4 vCPUs (Intel Xeon).", "Our DFT code, r²SCAN single point with density of states (4 atoms, 15×15×15 k-mesh): 19 s on 4 vCPUs (Intel Xeon).", "Our DFT code, r²SCAN+SOC single point with density of states (4 atoms, 15×15×15 k-mesh): 17 s on 16 vCPUs (AMD EPYC).", "Together these used 12 vCPU-minutes."]}}